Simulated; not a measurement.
{"material": "amorphous Ta₅₀Y₅₀", "nominal_atomic_percent": {"Ta": 50.0, "Y": 50.0}, "how_its_cells_were_made": "The learned potential PET-MAD-S 1.6 cooled 6 melts of about 100 atoms (starting temperature 2200 to 2400 K) at 17 to 19 K/ps, with its pressure corrected to DFT's, to 45% of their starting temperature, and then to 300 K in a few ps. VASP, in r²SCAN at one k-point, without spin, then relaxed each glass's atoms and volume at 0 K. So fast a quench leaves more disorder than a real glass has, and the composition may really crystallise or unmix.", "cell": "Number 6 of 6. One cell's values scatter about the glass's.", "atoms_in_the_cell": {"Ta": 50, "Y": 50}, "structure": {"method": "A learned potential's quench, relaxed in r²SCAN by VASP.", "cubic_cell_side_angstrom": 13.642, "positions_angstrom": {"Ta": [[13.2, 10.05, 7.99], [4.85, 1.61, 5.79], [11.15, 10.59, 0.85], [5.39, 3.38, 9.51], [9.6, 10.55, 3.28], [9.49, 13.08, 7.46], [2.83, 13.44, 7.07], [10.89, 8.41, 7.34], [10.05, 3.6, 10.32], [10.29, 12.87, 2.12], [10.13, 13.26, 10.11], [2.49, 10.6, 7.34], [10.82, 8.5, 4.67], [5.34, 0.7, 8.47], [8.2, 12.78, 4.34], [5.9, 10.7, 3.83], [0.29, 12.02, 6.03], [11.09, 1.62, 8.52], [5.16, 12.04, 6.63], [8.03, 1.7, 9.2], [11.89, 5.53, 0.9], [10.2, 10.67, 8.76], [7.95, 4.82, 8.83], [11.0, 8.08, 10.2], [11.39, 5.61, 11.8], [3.78, 12.15, 9.33], [5.97, 6.18, 10.52], [10.49, 5.8, 8.71], [7.45, 3.75, 11.44], [6.63, 3.28, 7.02], [6.72, 6.03, 13.16], [4.22, 8.2, 3.91], [12.04, 8.67, 2.29], [7.32, 5.47, 2.01], [8.81, 6.42, 11.15], [9.33, 4.58, 13.54], [12.44, 11.28, 3.46], [11.2, 10.95, 5.87], [12.15, 12.72, 8.13], [5.38, 13.33, 4.13], [7.29, 0.59, 6.56], [6.86, 8.48, 11.92], [5.19, 9.27, 6.1], [6.84, 3.26, 0.5], [12.99, 6.34, 3.29], [4.79, 4.01, 12.09], [9.22, 9.62, 11.25], [5.7, 7.74, 1.52], [4.16, 9.89, 1.69], [1.04, 12.26, 9.06]], "Y": [[10.07, 5.54, 3.3], [7.27, 11.99, 9.48], [5.35, 5.14, 4.35], [7.13, 0.07, 1.48], [13.13, 4.05, 9.23], [12.33, 10.87, 10.98], [13.4, 0.41, 2.23], [12.9, 8.17, 12.95], [7.28, 10.33, 1.02], [2.57, 7.58, 6.92], [12.54, 3.36, 4.37], [2.96, 5.45, 9.94], [10.33, 2.31, 1.92], [3.07, 3.47, 7.25], [5.38, 6.24, 7.35], [1.81, 12.5, 12.12], [13.25, 1.12, 10.51], [1.97, 5.15, 4.62], [8.97, 12.07, 12.75], [7.57, 8.11, 3.86], [8.17, 10.36, 6.31], [2.83, 1.59, 10.03], [2.05, 1.15, 4.36], [0.97, 5.22, 12.47], [0.26, 1.51, 7.1], [4.53, 2.29, 2.47], [12.34, 2.96, 13.06], [1.86, 9.6, 10.38], [9.41, 7.74, 0.4], [4.92, 9.23, 9.16], [13.59, 7.18, 9.3], [7.63, 2.47, 3.91], [8.56, 6.13, 6.1], [0.9, 3.86, 1.9], [1.85, 7.57, 2.03], [0.23, 8.97, 5.02], [11.15, 0.29, 5.0], [2.42, 2.02, 13.29], [3.87, 7.77, 12.58], [5.03, 11.18, 12.21], [12.04, 13.18, 13.17], [4.09, 5.21, 1.12], [9.66, 3.12, 6.63], [0.86, 10.69, 1.22], [9.29, 1.52, 12.43], [12.51, 6.03, 6.25], [5.78, 0.99, 11.78], [3.71, 12.84, 1.48], [8.02, 8.14, 8.76], [2.81, 11.13, 4.28]]}}, "density": {"method": "The volume that VASP's r²SCAN gave after the learned potential's quench.", "known_error": "Against 31 measured amorphous metals it was 3% high on average, and its root-mean-square error in a change was 9%.", "g_per_cm3": 8.83}, "resistivity": {"method": "Calculated by the Kubo–Greenwood formula, in r²SCAN without spin, by our plane-wave PAW DFT code, at 500 eV on a shifted 3×3×3 mesh. The formula's delta function is broadened to a half-width of 0.1 eV at 1/e of its height. The conductivity is averaged over the axes. The structure is VASP's relaxed one, with no thermal motion, so the temperature enters only by the Fermi function. Spin–orbit coupling, localisation beyond the cell, and a real sample's impurities, voids and surfaces are left out.", "known_error": "It narrowly missed our bar on 93 measured amorphous metals with under 40% of Mn, Fe and Co. It was about 10% low on average, and the root-mean-square error of the logarithm was 26% (32% among films), against 53% for one constant. By a split made afterwards, the 71 that are based on transition metals give 21% against 28%, with 83% of clearly different pairs in the right order, where our bar is 85%. All ten that measure over 300 µΩ cm came out at 0.4 to 0.7 of that. Only one of the 93 held nitrogen, and none was a boride or phosphide of an early transition metal.", "cautions": ["Some of these results are doubtful; see the notes after them."], "at_300_k_microohm_cm": 193.0, "at_other_broadenings_microohm_cm": {"0.05 eV": 185.0, "0.2 eV": 191.0, "0.4 eV": 182.0}, "notes_on_the_results": {"cautions": ["In this cell, the program found no broadening at which the conductivity is level at 300 K.", "Among the checked alloys that were calculated at 100 to 200 µΩ cm, one constant did as well as this method (22%), so a small difference from another such alloy may not be real."]}}, "density_of_states": {"method": "Our sums over the same levels, in r²SCAN without spin, by our plane-wave PAW DFT code, each broadened by exp(−x²/s²) with s = 0.15 eV, and counting both spins.", "known_error": "It wasn't checked against measurements. A measured Sommerfeld coefficient is larger than the bare one, by the electrons' coupling to vibrations and spins.", "at_the_fermi_level_per_ev_and_atom": 1.1}, "run_times": ["r²SCAN ground state and Kubo–Greenwood sums in our DFT code (100 atoms): 632 s on 16 vCPUs (AMD EPYC)."]}